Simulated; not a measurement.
{"formula": "TiNbSi2Sb2", "space_group": "P4mm", "property": "plasma frequency and Fermi velocity", "method": {"name": "r²SCAN", "program": "The DFT code and BoltzTraP2 26.3.1", "known_error": "In our tests on 28 metals, its plasma frequencies missed the measured ones by 13% in the median and were mostly too high, most of all in the magnets Fe and FeSn, at 1.7 and 2.6 times the measured."}, "notes": ["BoltzTraP2 interpolated the bands from 192 irreducible k-points. The sums over the Fermi surface are at 300 K, without spin–orbit coupling. The plasma frequency is Drude's, unscreened. All electrons are taken to have one mean free path λ, which isn't calculated. Correlations that make electrons heavier are left out."], "structure": {"cell": {"a": 3.633, "c": 8.222}, "sites": [["Ti", "1a", 0, 0, 0], ["Nb", "1b", 0.5, 0.5, 0.4792], ["Si", "2c", 0.5, 0, 0.2375], ["Sb", "1a", 0, 0, 0.6299], ["Sb", "1b", 0.5, 0.5, 0.8619]], "relaxed_in": "r²SCAN", "starting_structure": "a calculated one from the Open Quantum Materials Database"}, "values": {"plasma_frequency_eV": 2.97, "rms_fermi_velocity_1e5_m_per_s": 4.46, "resistivity_times_mean_free_path_1e-16_ohm_m2": 25.5, "lowest_plasma_frequency_eV": 1.93, "highest_plasma_frequency_eV": 3.38, "resistivity_times_mean_free_path_along_best_axis_1e-16_ohm_m2": 20.2, "resistivity_times_mean_free_path_along_worst_axis_1e-16_ohm_m2": 53.3}, "ground_state": {"method": "r²SCAN", "program": "dft", "energy_above_hull_meV_per_atom": 24, "magnetic_order": "none"}, "notes_on_the_results": {"notes": ["The plasma frequency is 3.38 eV in the ab plane and 1.93 along c, with a root mean square of 2.97. On their own k-mesh, these sums have 0.31 states per eV and atom at the Fermi level.", "The resistivity times λ is 20.2 × 10⁻¹⁶ Ω m² in the ab plane and 53.3 along c, with a harmonic mean of 25.5."]}, "run_times": {"this_property": ["r²SCAN single point with band energies, 3 runs (6 atoms, 384 k-points): from 14 s (bands at 75 k-points) to 23 s (bands at 320 k-points) on 4 vCPUs (AMD EPYC), summing to 54 s.", "BoltzTraP2, band interpolation and Boltzmann transport, 2 runs (6 atoms, 4 bands): 3 s (75 irreducible k-points) and 3 s (192 irreducible k-points) on 4 vCPUs (AMD EPYC).", "Together these used 4.0 vCPU-minutes."]}}